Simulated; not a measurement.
{"formula": "LaYSc2S4", "space_group": "P2/m", "property": "electric field gradients and quadrupole couplings", "method": {"name": "r²SCAN", "program": "dft", "known_error": "In our tests on 74 crystals, 83 quadrupole couplings of various elements lay typically 10% from the measured ones, and within 25% four times in five, though small ones can be far off."}, "notes": ["The gradients are for atoms at rest. Vzz is the tensor's principal value of largest size. A coupling is the size of eQVzz/h, for the isotope's tabulated quadrupole moment Q (Stone, IAEA, INDC(NDS)-0833, 2021). A site's number counts its element's sites in the structure's order."], "caution": "Some of these results are doubtful; see the notes after them.", "values": {"sites": {"La": {"Vzz_1e21_V_per_m2": -3.12, "asymmetry": 0.68, "isotope": "139La", "quadrupole_coupling_size_MHz": 15.5, "highest_NQR_line_MHz": 3.17}, "Y": {"Vzz_1e21_V_per_m2": -1.27, "asymmetry": 0.09}, "Sc1": {"Vzz_1e21_V_per_m2": 0.18, "asymmetry": 0.53, "Vzz_axis": "along b", "isotope": "45Sc", "quadrupole_coupling_size_MHz": 0.942, "highest_NQR_line_MHz": 0.196}, "Sc2": {"Vzz_1e21_V_per_m2": -0.18, "asymmetry": 0.78, "Vzz_axis": "along b", "isotope": "45Sc", "quadrupole_coupling_size_MHz": 0.954, "highest_NQR_line_MHz": 0.191}, "S1": {"Vzz_1e21_V_per_m2": -1.74, "asymmetry": 0.33, "isotope": "33S", "quadrupole_coupling_size_MHz": 2.92, "highest_NQR_line_MHz": 1.49}, "S2": {"Vzz_1e21_V_per_m2": 1.78, "asymmetry": 0.34, "isotope": "33S", "quadrupole_coupling_size_MHz": 2.98, "highest_NQR_line_MHz": 1.52}}}, "structure": {"cell": {"a": 6.67, "b": 3.832, "c": 6.757, "beta": 109.03}, "sites": [["La", "1a", 0, 0, 0], ["Y", "1e", 0.5, 0.5, 0], ["Sc", "1f", 0, 0.5, 0.5], ["Sc", "1g", 0.5, 0, 0.5], ["S", "2m", 0.2514, 0, 0.7273], ["S", "2n", 0.2689, 0.5, 0.2797]], "relaxed_in": "r²SCAN", "starting_structure": "a calculated one from the Alexandria database"}, "ground_state": {"method": "r²SCAN", "program": "dft", "energy_above_hull_meV_per_atom": 51, "magnetic_order": "none"}, "notes_on_the_results": {"notes": ["At Sc1, a coarser mesh of k-points changes the gradient by 11%.", "At Sc2, a coarser mesh of k-points changes the gradient by 8%.", "At La, Y, S1 and S2, a coarser mesh of k-points may change the gradient by up to a quarter, or by 0.04 × 10²¹ V/m² where it is small."]}, "run_times": {"this_property": ["r²SCAN single point with electric field gradients, 2 runs (8 atoms): 16 s (1,152 k-points) and 31 s (2,448 k-points) on 16 vCPUs (AMD EPYC)."]}}